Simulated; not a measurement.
{"formula": "GdZnAl", "space_group": "P6_3/mmc", "property": "relaxed structure and formation energy", "method": {"name": "r²SCAN", "program": "dft", "known_error": "On alloys and other crystals with few anions or none in our tests, it missed measured formation enthalpies by 0.05 eV per atom and volumes by 1.5% on average. Its competing phases and elements may have used one too. Put on one zero, their energies agreed within 0.13 meV per atom in nine of ten, but about one magnetic run in fifty ended in another state."}, "notes": ["A learned potential took the relaxation's first steps, and DFT finished it. No distortion of lower symmetry was looked for, except any that an order of spins or orbitals brings, so the crystal may be unstable against one.", "The hull is built from a list of measured and predicted phases of these elements, in the same method. Most of those were relaxed by a learned potential and then loosely by DFT, which in a few left the potential's cell as it was.", "The states at the Fermi level are averaged over about 0.1 eV.", "The formation energy is relative to ferromagnetic hcp Gd, hcp Zn and fcc Al.", "A real form can lie above another if it is made at high pressure or temperature. DFT can also misrank two forms, as r²SCAN puts rutile above anatase, and hcp Co above bcc.", "r²SCAN can choose the wrong magnetic order in a metal."], "structure": {"cell": {"a": 4.494, "c": 7.209}, "sites": [["Gd", "2a", 0, 0, 0], ["Zn", "2c", "1/3", "2/3", 0.25], ["Al", "2d", "1/3", "2/3", 0.75]], "relaxed_in": "r²SCAN", "before_relaxation": {"source": "a calculated one from the Materials Project", "space_group": "P6_3/mmc", "cell": {"a": 4.498, "c": 7.184}, "sites": [["Gd", "2a", 0, 0, 0], ["Zn", "2c", "1/3", "2/3", 0.25], ["Al", "2d", "1/3", "2/3", 0.75]]}}, "values": {"formation_energy_eV_per_atom": -0.476, "energy_above_hull_meV_per_atom": 15, "cohesive_energy_eV_per_atom": 3.5, "band_gap_eV": 0.0, "states_at_fermi_level_per_eV_per_atom": 0.44, "unenhanced_sommerfeld_coefficient_mJ_per_K2_per_mol_of_atoms": 1.03, "density_g_per_cm3": 6.57, "volume_Å3_per_atom": 21.01, "magnetic_order": "ferromagnetic", "kind_of_order_is_decided_in_this_method": true, "net_moment_μB_per_formula_unit": 7.61, "dimensions_of_bonding": 3, "is_polar": false, "nearest_neighbours_Å": {"Zn–Al": 2.59, "Gd–Zn": 3.16}, "neighbours": {"Gd": "6 Zn at 3.16 Å, 6 Al at 3.16 Å and 2 Gd at 3.60 Å", "Zn": "3 Al at 2.59 Å and 6 Gd at 3.16 Å", "Al": "3 Zn at 2.59 Å and 6 Gd at 3.16 Å"}, "lowest_mixture_of_other_formulas": [{"formula": "Gd2Zn3Al", "space_group": "Cm", "share_of_atoms": 0.667, "formation_energy_eV_per_atom": -0.449, "structure_is_by_analogy": true}, {"formula": "GdAl2", "space_group": "Fd-3m", "share_of_atoms": 0.333, "formation_energy_eV_per_atom": -0.568, "structure_is_from": "the Materials Project"}], "energy_above_that_mixture_meV_per_atom": 12}, "notes_on_the_results": {"notes": ["The crystal lies 15 meV per atom above another structure of this formula, one built by analogy with a form of SmZnAl, in space group C2/m. That structure has a formation energy of −0.491 eV per atom and 20.8 Å³ per atom, and is listed with 6 atoms in its primitive cell. On its own mesh of k-points, that structure's gap is zero in r²SCAN.", "The relaxed crystal is itself among the listed phases, one from the Materials Project, and the Materials Project or the COD lists a sample in its space group."]}, "run_times": {"relaxation_and_ground_state": ["r²SCAN single point, 7 runs (spin-polarised): from 8 s (6 atoms, 100 k-points) to 19 s (6 atoms, 847 k-points) on 4 vCPUs (AMD EPYC), summing to 1.7 min.", "r²SCAN single point, 6 runs (spin-polarised): from 10 s (12 atoms, 300 k-points, light settings) to 26 s (24 atoms, 216 k-points, light settings) on 16 vCPUs (AMD EPYC), summing to 1.8 min.", "r²SCAN relaxation, 4 runs (spin-polarised): from 11 s (6 atoms, 847 k-points, 4 steps) to 28 s (12 atoms, 360 k-points, 5 steps) on 16 vCPUs (AMD EPYC), summing to 68 s.", "r²SCAN single point with band energies (6 atoms, 847 k-points, bands at 155 k-points, spin-polarised): 13 s on 16 vCPUs (AMD EPYC).", "Together these used 57 vCPU-minutes."]}}